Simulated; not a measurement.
{"series": "The ions of RuH₃₋ₙClₙ, in the gas", "what_changes": "the number of H ligands that Cl replaces, n", "about": "These values are gathered from the members' own records, and the series may have further members that aren't given here. A pair of members is compared in the methods that have both. The methods disagree on it if two put it in opposite orders, each by more than any stated margin, and it's otherwise too close to tell if one is within that margin. Signs are counted likewise. A percentage is null where the mean size is within the margin. Agreement between methods doesn't show that they're right.", "quantities": [{"quantity": "the vertical ionisation energy, in eV", "methods_and_checks": ["Single points in PySCF, in a triple-zeta basis with diffuse functions (quadruple zeta for CCSD(T)), on ωB97X-D3(BJ) structures, with a shared spin–orbit shift and, unless the value is vertical, zero-point energy. A member may never have been made. The check that follows covers only the members that are marked as within it. On 24 measured vertical ionisation energies of transition metals' compounds (d⁰ and d¹⁰ halides and oxides, metallocenes and two carbonyls), ωB97M-V is off by a mean of 0.22 eV (2.3%), which passes the limit of 5% that was set beforehand, as do its trends."], "members": [{"member": "RuH3", "ωB97M-V": 8.92, "PBE0-D3(BJ)": 8.84, "r²SCAN-D4": 8.85, "B2GP-PLYP-D3(BJ)": 8.89, "CCSD(T)": 8.86}, {"member": "RuH2Cl", "note": "One start of RuH2Cl rearranged or fell apart, and ended 0.3 eV lower in the search's def2-SVP. The values are for the intact form.", "ωB97M-V": 8.86, "PBE0-D3(BJ)": 8.7, "r²SCAN-D4": 8.59, "B2GP-PLYP-D3(BJ)": 8.75, "CCSD(T)": 8.74}, {"member": "RuHCl2", "ωB97M-V": 10.17, "PBE0-D3(BJ)": 9.88, "r²SCAN-D4": 9.66, "B2GP-PLYP-D3(BJ)": 9.91, "CCSD(T)": 9.97}, {"member": "RuCl3", "ωB97M-V": 9.9, "PBE0-D3(BJ)": 9.58, "r²SCAN-D4": 9.35, "B2GP-PLYP-D3(BJ)": 9.52, "CCSD(T)": 9.67}], "agreement": {"margin": 0.05, "all methods": {"on_each_member's_sign": {"agree": 4, "disagree": 0}, "on_each_pair's_order": {"agree": 6, "disagree": 0}}, "PBE0-D3(BJ) against ωB97M-V": {"on_each_member's_sign": {"agree": 4, "disagree": 0}, "on_each_pair's_order": {"agree": 6, "disagree": 0}, "mean_difference": -0.212, "mean_absolute_difference_as_percent_of_the_mean_size": 2.2, "mean_absolute_difference_in_changes_between_members_as_percent_of_their_mean_size": 17.3}, "r²SCAN-D4 against ωB97M-V": {"on_each_member's_sign": {"agree": 4, "disagree": 0}, "on_each_pair's_order": {"agree": 6, "disagree": 0}, "mean_difference": -0.35, "mean_absolute_difference_as_percent_of_the_mean_size": 3.7, "mean_absolute_difference_in_changes_between_members_as_percent_of_their_mean_size": 34.2}, "B2GP-PLYP-D3(BJ) against ωB97M-V": {"on_each_member's_sign": {"agree": 4, "disagree": 0}, "on_each_pair's_order": {"agree": 6, "disagree": 0}, "mean_difference": -0.195, "mean_absolute_difference_as_percent_of_the_mean_size": 2.1, "mean_absolute_difference_in_changes_between_members_as_percent_of_their_mean_size": 24.4}, "CCSD(T) against ωB97M-V": {"on_each_member's_sign": {"agree": 4, "disagree": 0}, "on_each_pair's_order": {"agree": 6, "disagree": 0}, "mean_difference": -0.152, "mean_absolute_difference_as_percent_of_the_mean_size": 1.6, "mean_absolute_difference_in_changes_between_members_as_percent_of_their_mean_size": 12.0}}}, {"quantity": "the adiabatic ionisation energy, in eV", "methods_and_checks": ["Single points in PySCF, in a triple-zeta basis with diffuse functions (quadruple zeta for CCSD(T)), on ωB97X-D3(BJ) structures, with a shared spin–orbit shift and, unless the value is vertical, zero-point energy. A member may never have been made. Each ion has the lowest form that any start reached. Other isomers weren't searched for, and may lie lower. The check that follows covers only the members that are marked as within it. On 23 measured adiabatic ionisation energies of transition metals' compounds (small oxides, carbonyls, Cp compounds and three monofluorides), ωB97M-V is off by a mean of 0.22 eV (2.9%), which passes the limit of 5% that was set beforehand, as do its trends."], "members": [{"member": "RuH3", "note": "RuH3⁺ has 1 new H–H contact at a bonding distance (0.88 Å). So this value isn't comparable with an intact ion's.", "ωB97M-V": 7.67, "PBE0-D3(BJ)": 7.73, "r²SCAN-D4": 7.98, "B2GP-PLYP-D3(BJ)": 7.74, "CCSD(T)": 7.8}, {"member": "RuH2Cl", "note": "RuH2Cl⁺ has 1 new H–H contact at a bonding distance (0.78 Å). So this value isn't comparable with an intact ion's. One start of RuH2Cl rearranged or fell apart, and ended 0.3 eV lower in the search's def2-SVP. The values are for the intact form. The triplet of RuH2Cl⁺ lies too close to its quintet to be sure of its spin.", "ωB97M-V": 8.24, "PBE0-D3(BJ)": 8.14, "r²SCAN-D4": 8.28, "B2GP-PLYP-D3(BJ)": 8.16, "CCSD(T)": 8.19}, {"member": "RuHCl2", "ωB97M-V": 9.77, "PBE0-D3(BJ)": 9.65, "r²SCAN-D4": 9.45, "B2GP-PLYP-D3(BJ)": 9.54, "CCSD(T)": 9.71}, {"member": "RuCl3", "ωB97M-V": 9.7, "PBE0-D3(BJ)": 9.48, "r²SCAN-D4": 9.25, "B2GP-PLYP-D3(BJ)": 9.3, "CCSD(T)": 9.51}], "agreement": {"margin": 0.05, "all methods": {"on_each_member's_sign": {"agree": 4, "disagree": 0}, "on_each_pair's_order": {"agree": 6, "disagree": 0}}, "PBE0-D3(BJ) against ωB97M-V": {"on_each_member's_sign": {"agree": 4, "disagree": 0}, "on_each_pair's_order": {"agree": 6, "disagree": 0}, "mean_difference": -0.095, "mean_absolute_difference_as_percent_of_the_mean_size": 1.4, "mean_absolute_difference_in_changes_between_members_as_percent_of_their_mean_size": 11.1}, "r²SCAN-D4 against ωB97M-V": {"on_each_member's_sign": {"agree": 4, "disagree": 0}, "on_each_pair's_order": {"agree": 6, "disagree": 0}, "mean_difference": -0.105, "mean_absolute_difference_as_percent_of_the_mean_size": 3.2, "mean_absolute_difference_in_changes_between_members_as_percent_of_their_mean_size": 34.0}, "B2GP-PLYP-D3(BJ) against ωB97M-V": {"on_each_member's_sign": {"agree": 4, "disagree": 0}, "on_each_pair's_order": {"agree": 6, "disagree": 0}, "mean_difference": -0.16, "mean_absolute_difference_as_percent_of_the_mean_size": 2.2, "mean_absolute_difference_in_changes_between_members_as_percent_of_their_mean_size": 20.1}, "CCSD(T) against ωB97M-V": {"on_each_member's_sign": {"agree": 4, "disagree": 0}, "on_each_pair's_order": {"agree": 6, "disagree": 0}, "mean_difference": -0.0425, "mean_absolute_difference_as_percent_of_the_mean_size": 1.2, "mean_absolute_difference_in_changes_between_members_as_percent_of_their_mean_size": 12.5}}}, {"quantity": "the adiabatic electron affinity, in eV", "methods_and_checks": ["Single points in PySCF, in a triple-zeta basis with diffuse functions (quadruple zeta for CCSD(T)), on ωB97X-D3(BJ) structures, with a shared spin–orbit shift and, unless the value is vertical, zero-point energy. A member may never have been made. Each ion has the lowest form that any start reached. Other isomers weren't searched for, and may lie lower. The check that follows covers only the members that are marked as within it. On 36 measured adiabatic electron affinities of transition metals' compounds (mostly oxides and carbonyls, with only two halides), ωB97M-V is off by a mean of 0.20 eV (9.8%), which passes the limit of 12% that was set beforehand, as do its trends."], "members": [{"member": "RuH3", "note": "The triplet of RuH3⁻ lies too close to its singlet to be sure of its spin.", "ωB97M-V": 1.04, "PBE0-D3(BJ)": 0.93, "r²SCAN-D4": 1.0, "B2GP-PLYP-D3(BJ)": 1.0, "CCSD(T)": 1.1}, {"member": "RuH2Cl", "note": "One start of RuH2Cl rearranged or fell apart, and ended 0.3 eV lower in the search's def2-SVP. The values are for the intact form.", "ωB97M-V": 2.38, "PBE0-D3(BJ)": 2.28, "r²SCAN-D4": 2.28, "B2GP-PLYP-D3(BJ)": 2.35, "CCSD(T)": 2.4}, {"member": "RuHCl2", "ωB97M-V": 2.7, "PBE0-D3(BJ)": 2.43, "r²SCAN-D4": 2.33, "B2GP-PLYP-D3(BJ)": 2.53, "CCSD(T)": 2.53}, {"member": "RuCl3", "ωB97M-V": 3.87, "PBE0-D3(BJ)": 3.59, "r²SCAN-D4": 3.38, "B2GP-PLYP-D3(BJ)": 3.66, "CCSD(T)": 3.82}], "agreement": {"margin": 0.05, "all methods": {"on_each_member's_sign": {"agree": 4, "disagree": 0}, "on_each_pair's_order": {"agree": 5, "disagree": 0, "too_close_to_tell": 1}}, "PBE0-D3(BJ) against ωB97M-V": {"on_each_member's_sign": {"agree": 4, "disagree": 0}, "on_each_pair's_order": {"agree": 6, "disagree": 0}, "mean_difference": -0.19, "mean_absolute_difference_as_percent_of_the_mean_size": 7.6, "mean_absolute_difference_in_changes_between_members_as_percent_of_their_mean_size": 7.9}, "r²SCAN-D4 against ωB97M-V": {"on_each_member's_sign": {"agree": 4, "disagree": 0}, "on_each_pair's_order": {"agree": 5, "disagree": 0, "too_close_to_tell": 1}, "mean_difference": -0.25, "mean_absolute_difference_as_percent_of_the_mean_size": 10.0, "mean_absolute_difference_in_changes_between_members_as_percent_of_their_mean_size": 18.4}, "B2GP-PLYP-D3(BJ) against ωB97M-V": {"on_each_member's_sign": {"agree": 4, "disagree": 0}, "on_each_pair's_order": {"agree": 6, "disagree": 0}, "mean_difference": -0.113, "mean_absolute_difference_as_percent_of_the_mean_size": 4.5, "mean_absolute_difference_in_changes_between_members_as_percent_of_their_mean_size": 7.6}, "CCSD(T) against ωB97M-V": {"on_each_member's_sign": {"agree": 4, "disagree": 0}, "on_each_pair's_order": {"agree": 6, "disagree": 0}, "mean_difference": -0.035, "mean_absolute_difference_as_percent_of_the_mean_size": 3.0, "mean_absolute_difference_in_changes_between_members_as_percent_of_their_mean_size": 8.6}}}, {"quantity": "the peak of the total cross section for ionisation by electrons, in Å²", "methods_and_checks": ["The binary-encounter-Bethe (BEB) model, on PySCF's Hartree–Fock orbitals with its threshold moved to DFT's ionisation energy, or on G₀W₀'s levels from ωB97X-D3(BJ). Both have core potentials beyond Ne. On 1 measured peak cross section of a transition metal's compound, BEB on Hartree–Fock's levels is off by 0.30 Å² (2.0%), but that is too few to judge."], "members": [{"member": "RuH3", "BEB on Hartree–Fock's levels": 7.29, "BEB on G₀W₀'s levels": 8.27}, {"member": "RuH2Cl", "note": "One start of RuH2Cl rearranged or fell apart, and ended 0.3 eV lower in the search's def2-SVP. The values are for the intact form.", "BEB on Hartree–Fock's levels": 9.49, "BEB on G₀W₀'s levels": 11.2}, {"member": "RuHCl2", "BEB on Hartree–Fock's levels": 11.0, "BEB on G₀W₀'s levels": 12.8}, {"member": "RuCl3", "BEB on Hartree–Fock's levels": 12.9, "BEB on G₀W₀'s levels": 15.4}], "agreement": {"BEB on G₀W₀'s levels against BEB on Hartree–Fock's levels": {"on_each_member's_sign": {"agree": 4, "disagree": 0}, "on_each_pair's_order": {"agree": 6, "disagree": 0}, "mean_difference": 1.75, "mean_absolute_difference_as_percent_of_the_mean_size": 17.2, "mean_absolute_difference_in_changes_between_members_as_percent_of_their_mean_size": 25.4}}}, {"quantity": "the mean static electronic polarisability, in Å³", "methods_and_checks": ["ωB97M-V without its VV10 term, in PySCF, with all electrons in x2c-TZVPPall and diffuse functions. The polarisability is the electronic part alone, from the dipole in small static fields. The check that follows covers only the members that are marked as within it. On 16 measured polarisabilities (of hydrides, halides, three metallocenes and OsO4), ωB97M-V is off by a mean of 0.31 Å³ (3.6%), which passes the limit of 6% that was set beforehand, as do its trends."], "members": [{"member": "RuH3", "ωB97M-V": 6.18}, {"member": "RuH2Cl", "note": "One start of RuH2Cl rearranged or fell apart, and ended 0.3 eV lower in the search's def2-SVP. The values are for the intact form.", "ωB97M-V": 8.03}, {"member": "RuHCl2", "ωB97M-V": 10.2}, {"member": "RuCl3", "ωB97M-V": 12.8}]}]}